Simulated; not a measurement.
{"formula": "ScCoZn3", "space_group": "P-1", "property": "orbital make-up of the electronic states", "method": {"name": "r²SCAN, with Löwdin's projections of the states", "program": "our DFT code", "known_error": "In our tests on 61 crystals, our DFT code and VASP agreed within 0.05 eV on a centre and 1 point on a share nine times in ten, but another choice of orbitals often changes a share by 10 to 60% of itself, and typically moves a centre by 0.1 eV, or by 0.3 for an early metal's d and 0.7 for a metal's p."}, "notes": ["Our DFT code projects the states on free atoms' orbitals, made orthogonal by Löwdin's method, and our own script averages over energy, so counts and shares are approximate.", "A shell's centre is the mean energy of the middle 80% of its filled states, over all its element's atoms, and its marks are the means around their 10% and 90% points. Its count includes its share of the bonds, so a formally empty shell has one too.", "In our tests against measurement (in arXiv:1505.05245 and arXiv:2007.11150), r²SCAN put the d states of Zn and Cd 1.6 to 3.2 eV too high.", "Energies are from the Fermi level, and states are counted down to −12 eV, or −17 for Sc 3d and Zn 3d. A shell may have gaps between its marks, so its centre is a mean and needn't be a level. Weight in a distant band can pull a mark far out, and the centre too.", "Densities of states are of both spins, and are converged to about 5%, except beside narrow peaks and in dips. Those at the Fermi level are averaged over about 0.1 eV, so beside a steep edge they take in its tail.", "The rest of the states lies in shells that aren't named, such as most elements' outer s, or in no orbital, as between the atoms. Most metals' empty p shells aren't projected on, so their neighbours' counts and shares take in part of that weight.", "The d shell of Sc is wide enough to take in part of the neighbours' states, so its weight in the filled states and at the Fermi level can be too high.", "The remaining notes are on the crystal's structure and ground state.", "r²SCAN puts the magnetic metals Cr, Fe and Co too low in energy beside many of their compounds, so one that has been made can seem unstable, most of all where that element is among its competing phases.", "r²SCAN can give a metal moments that are too large, or that the real one lacks, and can choose the wrong order."], "structure": {"cell": {"a": 4.809, "b": 5.092, "c": 6.547, "alpha": 83.34, "beta": 70.29, "gamma": 88.72}, "sites": [["Sc", "2i", 0.0882, 0.2348, 0.1076], ["Co", "2i", 0.3519, 0.7575, 0.0271], ["Zn", "2i", 0.045, 0.2877, 0.6294], ["Zn", "2i", 0.4641, 0.9521, 0.3254], ["Zn", "2i", 0.4956, 0.4544, 0.3073]], "relaxed_in": "r²SCAN", "starting_structure": "a calculated one from the Alexandria database"}, "values": {"filled_shells": {"Sc 3d": {"electrons_per_atom": 2.1, "centre_eV": -1.95, "lower_mark_eV": -5.1, "upper_mark_eV": -0.4}, "Co 3d": {"electrons_per_atom": 8.1, "centre_eV": -1.61, "lower_mark_eV": -2.9, "upper_mark_eV": -0.5}, "Zn 3d": {"electrons_per_atom": 10.0, "centre_eV": -7.54, "lower_mark_eV": -8.1, "upper_mark_eV": -7.1}}, "states_at_the_fermi_level_per_eV_per_atom": 0.51, "mean_states_per_eV_per_atom_in_ranges_from_the_fermi_level": {"−1.5 to 0 eV": 0.81, "−0.3 to 0 eV": 0.56, "0 to 0.3 eV": 0.48, "0 to 1.5 eV": 0.45}, "shares_at_the_fermi_level_percent": {"Co 3d": 37, "Sc 3d": 24, "Zn 3d": 1, "the rest": 37}, "states_at_the_fermi_level_per_eV_per_atom_of_its_element": {"Sc 3d": 0.62, "Co 3d": 0.94, "Zn 3d": 0.009}}, "ground_state": {"method": "r²SCAN", "program": "our DFT code", "energy_above_hull_meV_per_atom": 102, "magnetic_order": "ferromagnetic"}, "notes_on_the_results": {"notes": ["Within 1.5 eV of the Fermi level the density of states, per eV and atom and averaged over about 0.1 eV, is highest (1.09) at −1.20 eV. It stays above half of that from −2.68 to −0.12 eV, which reaches beyond those 1.5 eV. Within 1.5 eV of the Fermi level it is lowest (0.35) at +0.85 eV.", "The remaining notes are on the crystal's structure and ground state.", "The crystal's relaxation began in space group P2_1/m with 10 atoms in the primitive cell, and didn't keep that symmetry."]}, "run_times": {"this_property": ["Our DFT code, r²SCAN single point with density of states (40 atoms, 100 k-points, 576-point k-mesh for the density of states, spin-polarised): 29 min on 16 vCPUs (AMD EPYC)."]}}